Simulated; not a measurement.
{"formula": "RaSrInSbO6", "space_group": "F-43m", "property": "electric field gradients and quadrupole couplings", "method": {"name": "r²SCAN", "program": "dft", "known_error": "In our tests on 74 crystals, 83 quadrupole couplings of various elements lay typically 10% from the measured ones, and within 25% four times in five, though small ones can be far off."}, "notes": ["The gradients are for atoms at rest. Vzz is the tensor's principal value of largest size. A coupling is the size of eQVzz/h, for the isotope's tabulated quadrupole moment Q (Stone, IAEA, INDC(NDS)-0833, 2021).", "Spin–orbit coupling is left out, which can move the gradients at and beside In and Sb. In our tests it moved some heavy elements' by next to nothing, and Bi's in Bi₂Se₃ by over half.", "The remaining notes are on the crystal's structure and ground state.", "Nearly all the compounds of Ra from which the hull is built are copies of like elements' compounds, so a missing competing phase is likelier than usual.", "The gap of an oxide of Zn, Cd, In or tetravalent Sn in r²SCAN is often half the real one."], "structure": {"cell": {"a": 8.275}, "sites": [["Ra", "4a", 0, 0, 0], ["Sr", "4b", 0.5, 0.5, 0.5], ["In", "4c", 0.25, 0.25, 0.25], ["Sb", "4d", 0.75, 0.75, 0.75], ["O", "24g", 0.5098, 0.25, 0.25]], "relaxed_in": "r²SCAN", "starting_structure": "a guess, made by putting other elements into another crystal's structure, with its cell estimated from like compounds, by learned potentials and a fit to DFT's volumes"}, "values": {"sites": {"Ra": {"Vzz_1e21_V_per_m2": 0.0}, "Sr": {"Vzz_1e21_V_per_m2": 0.0}, "In": {"Vzz_1e21_V_per_m2": 0.0}, "Sb": {"Vzz_1e21_V_per_m2": 0.0}, "O": {"Vzz_1e21_V_per_m2": 10.7, "asymmetry": 0.23, "Vzz_axis": "along ⟨100⟩ (along its bonds to In and Sb)", "isotope": "17O", "quadrupole_coupling_size_MHz": 6.65, "highest_NQR_line_MHz": 1.97}}}, "ground_state": {"method": "r²SCAN", "program": "dft", "energy_above_hull_meV_per_atom": 32, "magnetic_order": "none"}, "notes_on_the_results": {"notes": ["By Löwdin's projections, O's p orbital along the axis of Vzz holds 1.51 electrons, and the two across it 1.78 each on average. These counts move charge from anions to cations, so they compare only between sites with like neighbours, and to about 0.03 electron. In our tests such counts followed large changes of a gradient, but not always those of about 10%."]}, "run_times": {"this_property": ["r²SCAN single point with electric field gradients (10 atoms, 7×7×7 k-mesh): 15 s on 4 vCPUs (Intel Xeon).", "r²SCAN single point (10 atoms, 7×7×7 k-mesh): 18 s on 4 vCPUs (Intel Xeon).", "Together these used 2.2 vCPU-minutes."]}}